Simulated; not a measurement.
{"subject": "Segregation of Ag to the coincidence interface of Cu(111) with O-terminated α-Al2O3(0001)", "series": ["Guests at the coincidence interface of Cu(111) with O-terminated α-Al2O3(0001), in which the guest changes", "Ag at the interfaces of Cu (fcc), in which the other material or the faces that meet changes"], "method": "Plane-wave PAW r²SCAN, at a cutoff of 540 eV, with no spin–orbit coupling, zero-point energy or entropy. The periodic cell has 182 sites and one guest for every 0.72 nm² of the interface, 9.1 Å from its images. Its size is fixed, and its second interface, whose atoms are held, is 13.9 Å away across the Cu. The learned potential PET-MAD proposed forms at the interface from 24 starts. r²SCAN relaxed 7 of those forms, mostly the likeliest to be lowest. The perfect crystal, in a cell of 108 sites, was searched likewise. The starts had the guest both on sites and in holes, and an atom that it replaces goes to the perfect crystal. A guest beside a vacancy wasn't tried, and a large one may lie lower there. Nor was it tried on the sites of the Al2O3 or inside that, where it may lie lower. Relaxations ran to 0.015 eV/Å, looser than the program's default, on 6 k-points with a Gaussian smearing of 0.25 eV. Each energy is a single point on 36 k-points, at a smearing of 0.15 eV, with a search for lower electronic states, extrapolated to no smearing. In those the program solves a few k-points and interpolates to the rest, which isn't its default, and the search's trials take a coarser mesh. The other cells' meshes are about as dense. The other methods are such single points on r²SCAN's lowest structures, scaled to their own volume of Cu: PBEsol (510 eV, lengths × 0.9964) and RPBE (510 eV, lengths × 1.0269). Neighbours are an element's atoms up to 1.25 times as far as its nearest. A segregation energy is a form's energy less that of the guest's lowest form in the perfect crystal, so a negative one means that the interface binds it. Whether the guest would dissolve or precipitate isn't tested.", "known_errors": "In our tests on 6 cases at interfaces, twice the area moved the lowest segregation energy by 0.04 eV on average (8% of the mean size, and at most 0.11 eV), and the change in the work of separation by 0.07 eV on average (8% of the mean size, and at most 0.18 eV). Harder searches on other potentials found a form over 0.05 eV lower, in the bulk or at the interface, in none of 20 random cases, and on the faces in 4 of 20. None of those tests had a compound wire or SiO2. ", "lab_check": "Too few measurements could be compared to pass or fail our segregation energies at interfaces. Against the only one, a loosely measured enthalpy at Al's interface with Al₂O₃, r²SCAN bound the guest too weakly, by 57% of the measured size.", "clean_interface": {"method": "r²SCAN", "surface_cells_of_wire_and_partner": [13, 4], "angle_between_their_shortest_lattice_vectors_deg": 13.9, "wire_strain_percent": 0, "partner_principal_strains_percent": [-4.2, -4.2], "wire_thickness_A": 13.9, "partner_thickness_A": 10.4, "wire_atoms_in_a_full_layer": 13, "wire_atoms_added_at_the_interface": -1, "wires_outer_layers": [{"atoms": 12, "spacing_from_the_partners_first_layer_A": 1.38}], "pairs_across_the_interface": {"Cu-Al": {"shortest_A": 2.83, "within_3.04_A": {"pairs_per_nm2": 25.0, "mean_A": 2.91}}, "Cu-O": {"shortest_A": 1.97, "within_2.38_A": {"pairs_per_nm2": 50.0, "mean_A": 2.06}}}, "parted_face": "The faces keep the interface's own arrangement or number of atoms, so they aren't both perfect.", "work_of_adhesion_against_a_perfect_face_J_m2": 4.87, "work_of_parting_one_layer_within_the_wire_J_m2": 3.16, "bonds_that_the_partners_bare_face_formed_A": {"O-O": [1.38, 1.47, 1.48, 1.5, 1.55, 1.55]}, "found_by": "learned potentials' searches over translations and the number of the wire's atoms, with the lowest forms relaxed in r²SCAN. The orientation and termination were chosen, and the interface was kept sharp."}, "doubts": ["Some of these results are doubtful; see the notes after them."], "in_the_perfect_crystal": [{"form": "in place of Cu", "r²SCAN": {"site_without_the_guest": {"neighbours": "12 Cu at a mean 2.53 Å", "Voronoi_volume_A3": 11.4}, "guest_to_neighbours_A": {"Cu": [2.59, 2.59, 2.59, 2.59, 2.59, 2.59, 2.59, 2.59, 2.59, 2.59, 2.59, 2.59]}, "guest_Voronoi_volume_A3": 12.3, "largest_move_of_the_host_A": 0.06, "guest_Bader_charge_e": -0.18}}], "at_the_interface": [{"form": "in place of Cu, 2.9 Å from the plane (the roomiest site)", "such_places_per_nm2": 4.17, "r²SCAN": {"site_without_the_guest": {"neighbours": "10 Cu at a mean 2.50 Å", "Voronoi_volume_A3": 11.8}, "guest_to_neighbours_A": {"Cu": [2.42, 2.53, 2.57, 2.57, 2.59, 2.6, 2.61, 2.62, 2.66, 2.68, 2.95]}, "guest_Voronoi_volume_A3": 12.9, "largest_move_of_the_host_A": 0.18, "guest_Bader_charge_e": -0.13, "segregation_energy_eV": -0.14}}, {"form": "in place of Cu, 2.8 Å from the plane", "such_places_per_nm2": 4.17, "r²SCAN": {"site_without_the_guest": {"neighbours": "11 Cu at a mean 2.53 Å", "Voronoi_volume_A3": 11.7}, "guest_to_neighbours_A": {"Cu": [2.49, 2.5, 2.54, 2.58, 2.61, 2.62, 2.62, 2.65, 2.66, 2.67, 2.67, 2.98, 3.08]}, "guest_Voronoi_volume_A3": 12.7, "largest_move_of_the_host_A": 0.14, "guest_Bader_charge_e": -0.16, "segregation_energy_eV": -0.12}}, {"form": "in place of Cu, 2.7 Å from the plane", "such_places_per_nm2": 1.39, "r²SCAN": {"site_without_the_guest": {"neighbours": "12 Cu at a mean 2.54 Å", "Voronoi_volume_A3": 11.6}, "guest_to_neighbours_A": {"Cu": [2.55, 2.56, 2.56, 2.6, 2.6, 2.6, 2.62, 2.63, 2.63, 2.63, 2.63, 2.63]}, "guest_Voronoi_volume_A3": 12.5, "largest_move_of_the_host_A": 0.08, "guest_Bader_charge_e": -0.17, "segregation_energy_eV": -0.1}}, {"form": "in place of Cu, 2.8 Å from the plane", "such_places_per_nm2": 4.17, "r²SCAN": {"site_without_the_guest": {"neighbours": "12 Cu at a mean 2.55 Å", "Voronoi_volume_A3": 11.6}, "guest_to_neighbours_A": {"Cu": [2.44, 2.52, 2.54, 2.56, 2.56, 2.61, 2.62, 2.65, 2.67, 2.67, 2.69, 2.83]}, "guest_Voronoi_volume_A3": 12.5, "largest_move_of_the_host_A": 0.11, "guest_Bader_charge_e": -0.17, "segregation_energy_eV": -0.06}}, {"form": "in place of Cu, 2.8 Å from the plane", "such_places_per_nm2": 4.17, "r²SCAN": {"site_without_the_guest": {"neighbours": "12 Cu at a mean 2.54 Å", "Voronoi_volume_A3": 11.5}, "guest_to_neighbours_A": {"Cu": [2.48, 2.5, 2.56, 2.58, 2.6, 2.62, 2.62, 2.63, 2.63, 2.64, 2.65, 2.75]}, "guest_Voronoi_volume_A3": 12.4, "largest_move_of_the_host_A": 0.13, "guest_Bader_charge_e": -0.17, "segregation_energy_eV": -0.05}}, {"form": "in place of Cu, 0.7 Å from the plane", "such_places_per_nm2": 4.17, "r²SCAN": {"site_without_the_guest": {"neighbours": "3 O at a mean 2.04 Å and 8 Cu at a mean 2.63 Å", "Voronoi_volume_A3": 10.6}, "guest_off_that_site_A": 0.34, "guest_to_neighbours_A": {"O": [2.27, 2.33, 2.33], "Cu": [2.34, 2.57, 2.58, 2.72, 2.74, 2.74, 2.74, 2.81, 2.89], "Al": [3.06, 3.34]}, "guest_Voronoi_volume_A3": 12.1, "largest_move_of_the_host_A": 0.35, "guest_Bader_charge_e": 0.32, "segregation_energy_eV": 0.31}}, {"form": "in place of Cu, 0.7 Å from the plane (the tightest site)", "such_places_per_nm2": 4.17, "r²SCAN": {"site_without_the_guest": {"neighbours": "3 O at a mean 2.05 Å and 9 Cu at a mean 2.61 Å", "Voronoi_volume_A3": 10.1}, "guest_to_neighbours_A": {"O": [2.2, 2.3, 2.33], "Cu": [2.42, 2.53, 2.54, 2.61, 2.62, 2.65, 2.68, 2.74, 2.87]}, "guest_Voronoi_volume_A3": 11.4, "largest_move_of_the_host_A": 0.24, "guest_Bader_charge_e": 0.3, "segregation_energy_eV": 0.48}}], "lowest_form": {"segregation_energy_eV": {"r²SCAN": -0.14, "PBEsol": -0.1, "RPBE": -0.15}, "agreement": "The methods agree on the sign. In r²SCAN, PBEsol and RPBE the interface binds the guest. They span 0.05 eV, or 33% of the largest."}, "cohesion": {"method": "The cell is parted between its two materials by 13 Å of vacuum, with a dipole correction, and relaxed. The change in the work of separation is the guest's energy on the faces less that in its lowest form at the interface (Rice and Wang's measure), so a positive one strengthens it and a negative one embrittles it. This is ideal brittle parting, with no plasticity, and it matters only as far as the guest gathers there. r²SCAN relaxed 4 of the potential's forms on the faces. Some places that would also draw an added Cu atom out of the perfect crystal aren't counted for an added guest. The two materials stay joined at the cell's second interface.", "lab_check": "This sort missed its lab check, of the sign of a guest's effect on adhesion. With the guest in the lowest form that counted on either face, r²SCAN (in some cases r²SCAN+rVV10) had the right sign in 12 of 13 cases where it lowers a measured adhesion, and in 6 of 11 where it raises one (3 of 11 before we found values on oxides' faces unsound, and stopped counting them). With the guest kept on the wire's face those were 9 of 13 and 9 of 11. Most of the measurements are loose, and a bare face can be far more reactive than a real one.", "doubts": ["The bare oxygen-rich face is far more reactive than a real one, and the lowest way of pairing its oxygens wasn't searched for.", "Some of these results are doubtful; see the notes after them."], "with_the_guest_on_the_face_of_the_wire": {"form": "in place of Cu, 0.3 Å beyond the outermost plane of the face of Cu", "r²SCAN": {"site_without_the_guest": {"neighbours": "8 Cu at a mean 2.62 Å"}, "guest_off_that_site_A": 0.63, "guest_to_neighbours_A": {"Cu": [2.52, 2.73, 2.73, 2.73, 2.73, 2.73, 2.74]}, "largest_move_of_the_host_A": 0.61, "guest_Bader_charge_e": -0.1, "change_in_work_function_eV": -0.02, "segregation_energy_eV": -1.01}, "change_in_work_of_separation_eV_per_guest": {"r²SCAN": -0.87, "PBEsol": -0.83, "RPBE": -0.7}, "at_this_coverage": {"r²SCAN": {"J_m2": -0.19, "percent_of_the_clean_work": -3.6}}, "agreement": "The methods agree on the sign. In r²SCAN, PBEsol and RPBE it lowers the work of this parting, which may not be the easiest. They span 0.17 eV, or 20% of the largest."}, "with_the_guest_on_the_face_of_the_other_material": "No value is given. That parting may be the easier one.", "notes_on_the_results": {"doubts": ["In r²SCAN and RPBE, on the faces, the cell without the guest is magnetic, which may be an artefact.", "The clean Cu parts more easily within itself, so this isn't where the joint would break, and its own atoms may also gain by staying on the other face.", "So its faces are metastable, and the value of a guest that disturbs them is unsure by up to about 2.3 eV."]}}, "structure": {"about": "The lowest form at the interface, relaxed in r²SCAN, in Å, from the guest outwards. The interface is normal to z.", "cell": [[8.849, 2.19, 0.0], [-6.321, 6.569, 0.0], [-5.057, 1.46, 24.234]], "atoms": "Ag 0.00 0.00 0.00; Cu 0.29 0.72 2.29; Cu -1.17 -2.24 -0.01; Cu -2.57 0.07 0.01; Cu 0.05 -1.40 -2.16; Cu 1.46 -2.14 -0.08; Cu 2.59 0.24 -0.11; Cu -1.27 0.87 -2.11; Cu 1.19 2.34 -0.04; Cu 1.30 0.86 -2.16; Cu -1.31 2.34 0.03; Cu -1.69 -1.24 2.08; Cu 0.66 -2.09 2.13; Cu -2.34 1.25 2.09; Cu -2.45 -1.35 -2.06; Cu 2.83 -0.43 2.13; Cu 2.57 -1.32 -2.12; O -0.21 -0.86 3.48; Cu -0.01 3.04 -2.07; Cu -0.26 3.05 2.08; Cu 2.25 2.22 2.06; O -0.94 1.53 3.53; O 1.82 0.77 3.49; Cu -1.22 -3.58 -2.07; Cu 3.88 -1.93 -0.01; Cu 1.30 -3.57 -2.09; Cu -3.70 2.30 0.01; Cu -3.76 0.85 -2.07; Cu -1.24 -0.60 -4.16; O -2.66 -0.29 3.50; Cu 1.29 -0.62 -4.19; Cu 0.02 1.58 -4.16; Cu 2.55 3.01 -2.07; Cu -1.10 -3.78 2.10; Cu -2.52 3.07 -2.06; O 2.21 -1.79 3.47; Cu 3.87 0.86 -2.10; Cu -4.14 -0.61 2.09; Al 1.27 -0.63 4.51; Cu 3.27 -2.88 2.07; Al -1.27 0.11 4.74; O -2.20 -2.86 3.47; O 1.06 3.48 3.47; Cu 0.02 -2.83 -4.16; Cu -5.06 0.16 0.00; Cu -2.52 1.59 -4.15; Cu 5.13 0.17 0.03; Cu 2.58 1.56 -4.17; O -3.38 2.37 3.50; O 4.23 0.19 3.48; O -1.39 4.06 3.47; Al -1.91 2.68 4.51; Cu -4.84 1.85 2.09; Cu -3.74 -0.61 -4.15; Cu 2.53 -2.81 -4.16; Cu 5.11 -1.32 -2.06; Cu 3.83 -0.62 -4.15; Cu 5.19 -1.10 2.10; Cu 1.29 3.74 -4.13; O 0.27 0.39 5.71; Al -3.15 -1.73 4.49; Al 3.17 1.19 4.73; O 0.88 -2.00 5.71; O -1.78 -1.37 5.71; Cu 0.02 0.13 -6.23; O -2.28 1.29 5.72; O 2.65 -0.28 5.71; O -5.32 0.42 3.50; O -0.52 3.02 5.72; Al 0.00 4.48 4.71; O 2.14 2.38 5.71; Cu -6.24 2.26 0.03; Cu -1.25 -2.06 -6.20; Cu 6.34 -2.08 0.04; Cu 1.26 -2.09 -6.23; Cu -5.03 1.55 -4.15; Cu -1.25 2.30 -6.19; Cu -2.52 0.13 -6.24; Cu 2.56 0.10 -6.23; Cu 1.30 2.29 -6.20; Al 0.63 1.93 6.60; Al -0.63 -2.46 6.60; O -4.15 -0.71 5.71; Cu 5.07 -2.80 -4.12; Al 1.26 -0.63 7.07; Al -4.44 3.38 4.72; O -2.90 3.68 5.71; O -5.83 2.97 3.48; Cu 0.02 -4.28 -6.19; Cu 3.79 -2.10 -6.19; Cu 6.36 -0.61 -4.12; Cu -3.79 2.28 -6.24; Al -3.80 0.83 6.60; Cu 3.83 2.30 -6.24; Al 3.80 -1.36 6.60; Al -1.90 2.66 7.07; O -4.95 1.92 5.71; O 5.31 -0.91 5.71; Al -6.33 1.55 4.49; Al -3.16 -1.72 7.06; O -0.25 -1.10 7.91; Cu 5.08 0.11 -6.19; O -0.73 1.59 7.92; O 1.61 0.92 7.91; Cu 0.00 -1.31 -8.29; O -2.82 -0.18 7.92; Cu -1.28 0.84 -8.28; Cu 1.31 0.82 -8.29; O 2.43 -1.70 7.91; O -2.00 -2.79 7.93; O 1.02 3.28 7.93; Cu 0.02 3.02 -8.20; Cu -2.55 -1.34 -8.27; Cu 2.50 -1.38 -8.28; Al -1.26 0.10 8.80; O -3.41 2.18 7.92; O 4.18 -0.01 7.92; Cu 6.34 -2.08 -6.15; Cu 1.28 -3.56 -8.28; O -1.55 4.20 7.93; Cu 3.81 0.85 -8.28; Cu 2.56 3.04 -8.27; Cu -3.79 0.84 -8.47; O -5.16 0.49 7.92; Al 0.63 1.93 9.26; Al -0.63 -2.45 9.26; Al -6.33 1.56 7.06; O -7.32 2.58 5.71; Cu 5.05 -1.36 -8.19; Cu 3.80 -3.57 -8.27; Al -3.79 0.83 9.26; Al 3.79 -1.36 9.26; O 0.12 0.42 10.10; Cu 0.06 1.53 -10.20; O -1.69 -1.26 10.13; O 0.93 -2.14 10.10; O -5.98 3.10 7.92; Cu -1.33 -0.67 -10.30; Al -4.43 3.39 8.80; O -2.24 1.13 10.13; O 2.74 -0.16 10.10; Al -5.69 -0.99 8.80; Cu 0.00 -2.75 -10.20; O -0.40 3.12 10.16; Cu 2.52 1.64 -10.30; Cu -2.35 1.56 -10.51; Cu 3.73 -0.66 -10.20; Cu 1.26 -0.63 -10.80; Cu 2.60 -2.85 -10.30; O -4.31 -0.66 10.13; O -3.03 3.70 10.13; O -3.51 -3.25 10.16; Al 1.26 -0.63 11.15; Cu 7.59 -1.34 -8.20; O -4.83 2.03 10.13; Al -1.24 0.10 11.36; Al -1.90 2.64 11.13; Cu 1.17 -4.85 -10.51; Al -3.18 -1.71 11.13; Cu 4.96 1.40 -10.51; Cu 5.10 -2.83 -10.20; O -0.30 -1.00 -11.90; Cu 6.28 -0.66 -10.20; O -0.82 1.50 -11.90; O 1.72 0.91 -11.90; O -2.64 -0.12 -11.81; O -6.66 0.06 10.13; O 2.36 -1.79 -11.90; O 0.46 -3.49 -11.90; O 4.15 0.11 -11.90; O 3.65 2.50 -11.81; Al -4.44 3.41 11.36; Al -8.85 2.29 8.81; Al -5.71 -1.01 11.36; O 2.77 -4.26 -11.81; O -7.47 2.63 10.16; Al -6.30 1.57 11.13; Cu 7.57 -2.76 -10.20; O 4.88 -2.42 -11.96; O 6.75 -0.68 -11.96; O 7.33 -3.16 -11.96; Al -8.85 2.29 11.38"}, "notes_on_the_results": {"doubts": ["In r²SCAN and RPBE, at the interface, the cell without the guest is magnetic, which may be an artefact."]}, "run_times": ["relaxations with the learned potential PET-MAD, which propose the guest's sites, 3 runs (108 to 182 atoms): 132 to 456 s each on 16 vCPUs (AMD EPYC, Intel Xeon).", "r²SCAN relaxation, 5 runs (108 to 182 atoms): 102 to 1,180 s each on 8 vCPUs (AMD EPYC, Intel Xeon).", "r²SCAN single point, with a search for lower electronic states, in the DFT code, 3 runs (108 to 182 atoms): 44 to 153 s each on one H200.", "r²SCAN single point, with a search for lower electronic states, in the DFT code (108 atoms): 1,985 s on 16 vCPUs (Intel Xeon).", "PBEsol stresses of the perfect crystal, for its lattice, in the DFT code (1 atoms): 4 s on 16 vCPUs (AMD EPYC).", "PBEsol single point, with a search for lower electronic states, in the DFT code (108 atoms): 233 s on 16 vCPUs (AMD EPYC).", "PBEsol single point, with a search for lower electronic states, in the DFT code (108 atoms): 24 s on one H200.", "RPBE stresses of the perfect crystal, for its lattice, in the DFT code (1 atoms): 5 s on 16 vCPUs (AMD EPYC).", "RPBE single point, with a search for lower electronic states, in the DFT code (108 atoms): 545 s on 16 vCPUs (Intel Xeon).", "RPBE single point, with a search for lower electronic states, in the DFT code (108 atoms): 30 s on one H200.", "r²SCAN relaxation, 9 runs (182 atoms): 146 to 1,000 s each on 16 vCPUs (AMD EPYC, AMD EPYC 9755, Intel Xeon).", "r²SCAN single point, with a search for lower electronic states, in the DFT code, in which at least one calculation stopped for want of memory, 2 runs (182 atoms): 1,201 to 1,398 s each on 16 vCPUs (AMD EPYC).", "r²SCAN single point, with a search for lower electronic states, in the DFT code, 7 runs (182 atoms): 818 to 1,563 s each on 32 vCPUs (AMD EPYC, Intel Xeon).", "PBEsol single point, with a search for lower electronic states, in the DFT code, 4 runs (182 atoms): 47 to 99 s each on one H100.", "PBEsol single point, with a search for lower electronic states, in the DFT code (182 atoms): 472 s on 32 vCPUs (AMD EPYC).", "RPBE single point, with a search for lower electronic states, in the DFT code, 4 runs (182 atoms): 69 to 91 s each on one H100.", "RPBE single point, with a search for lower electronic states, in the DFT code (182 atoms): 505 s on 32 vCPUs (AMD EPYC).", "r²SCAN relaxation, 8 runs (182 atoms): 23 to 53 s each on one H100.", "r²SCAN single point, with a search for lower electronic states, in the DFT code, 3 runs (182 atoms): 97 to 136 s each on one H100."]}